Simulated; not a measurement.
{"formula": "Ba4In2O7", "space_group": "Cmcm", "property": "point defect", "of": {"defect": "O vacancy", "site": ["O", "16h", 0.2429, 0.3714, 0.5068]}, "method": {"name": "r²SCAN+rVV10 supercell at one k-point, searched from several starting structures in PBEsol, corrected for its size, and set against HSE06's band edges", "program": "VASP 6.6.1, with our DFT code for the band edges and the permittivity, and pydefect 0.10.1 for the correction", "known_error": "Seven anion vacancies' levels were 0.6 eV from measured ones on average; formation energies were 0.5 eV off for Schottky and Frenkel pairs, nearly all in halides, and a like calculation of neutral oxygen vacancies was 0.8 eV off."}, "notes": ["The remaining notes are on the crystal's structure and ground state.", "The gap of an oxide of Zn, Cd, In or tetravalent Sn in r²SCAN+rVV10 is often half the real one."], "caution": "Some of these results are doubtful; see the notes after them.", "structure": {"cell": {"a": 5.9, "b": 27.827, "c": 5.913}, "sites": [["Ba", "4c", 0, 0.0483, 0.25], ["Ba", "4c", 0, 0.1857, 0.25], ["Ba", "4c", 0, 0.3135, 0.25], ["Ba", "4c", 0, 0.4473, 0.25], ["In", "4c", 0, 0.611, 0.25], ["In", "4c", 0, 0.8754, 0.25], ["O", "4c", 0, 0.5369, 0.25], ["O", "4c", 0, 0.7941, 0.25], ["O", "4c", 0, 0.9545, 0.25], ["O", "16h", 0.2429, 0.3714, 0.5068]], "relaxed_in": "r²SCAN+rVV10", "starting_structure": "a calculated one from the Alexandria database"}, "values": {"stable_charges": null, "transition_levels": null, "formation_energy_with_fermi_level_at_valence_band_top_eV": null, "formation_energy_with_fermi_level_in_mid_gap_eV": null}, "ground_state": {"method": "r²SCAN+rVV10", "program": "our DFT code", "energy_above_hull_meV_per_atom": 89, "magnetic_order": "none"}, "notes_on_the_results": {"notes": ["By its imaginary polar vibration the perfect crystal would distort at 0 K, and these numbers are for the undistorted form.", "Charges from +2 to 0 were calculated, in a supercell of 104 atoms whose images lie 11.8 Å apart. There, at one mean-value k-point, away from Γ, VASP relaxed ten defect structures with PBEsol, and then, with r²SCAN+rVV10, the best at each charge that the defect held. A relaxation stops, often at its first step in the second functional, once it is predicted to gain under 4 meV more in the first or 8 meV in the second, and that gain is counted. One that runs out of steps may have up to 50 meV left. The size correction (after Kumagai and Oba) uses a static permittivity taken as 12 to 124 by axis. In our DFT code's perturbation theory with r²SCAN a polar vibration is imaginary, at 50i cm⁻¹, so the crystal has no static permittivity of its own, and that vibration is taken as real and very soft. Of three sites it is on the one that is lowest at a charge of +2, by 0.16 and 2.37 eV in PBEsol. Its other charges were started only there, and on another site its levels may differ. Of the four sites that O has, only three were calculated.", "The band edges are HSE06's, by our DFT code, 2.9 eV apart. Aligned by the mean electrostatic potential, HSE06's valence-band top lies 0.63 eV below r²SCAN+rVV10's, and its conduction-band bottom 0.27 eV above r²SCAN+rVV10's, whose gap is 1.98 eV with the supercell's settings. Unless it is said below, a deep level stays put while those edges move, so its depth changes by that edge's shift.", "The defect's levels aren't settled, since the perfect crystal itself gains by the distortion that the defect sets off.", "What follows is what came out all the same, and none of it is settled. Started from the distortion around one of the defect's states, the perfect supercell falls by 0.44 eV in PBEsol, and each state's energy may hold a gain of that kind. As the Fermi level rises through the gap, the defect's charge goes from +2 to +1, then 0. (+2/+1) lies 1.96 eV above the valence-band top and 0.93 eV below the conduction-band bottom. (+1/0) isn't settled: at a charge of 0, a further electron may well be held like the one before it, but this method can't show by how much. It isn't known whether the defect can turn negative.", "At a charge of +2, one O atom nearby moves 2.7 Å, into the empty site (so that the vacancy is then on that atom's site), and then has 2 In at 2.15 Å and 2 Ba at 2.64 to 2.67 Å. At a charge of +1, with one unpaired electron and 48% of the atoms' spin on eight Ba, one O atom nearby moves 2.8 Å, into the empty site (so that the vacancy is then on that atom's site), and then has 2 In at 2.13 to 2.15 Å and 2 Ba at 2.65 Å.", "At a charge of 0 it can rearrange, but the best such structure that was found misses being stable by 0.17 eV where it comes nearest: its 2 nearest In (at first 2.09 to 2.15 Å away) move by 0.1 to 0.4 Å inwards.", "Formation energy, not settled: −1.26 eV with the Fermi level in mid-gap (−4.14 eV at the valence-band top and 0.70 eV or less at the conduction-band bottom), under the conditions of growth that favour the defect most, with a chemical potential, counted from the element at 0 K, of −3.38 eV for O, in equilibrium with solid BaO from the Materials Project, solid Ba₃In₂O₆ from the Materials Project and solid BaIn₄ from the Materials Project. Under the conditions that favour it least, it costs 2.28 eV more. Where the energy is below zero, the defect would form until it had moved the Fermi level. These energies put the crystal 89 meV per atom above its competing phases of other formulas, so it is taken as level with them, which narrows the chemical potentials' range or fixes them.", "At a charge of +1 the defect can capture a hole from the valence-band top, which frees 1.96 eV. Its luminescence isn't settled, since its levels aren't, so these numbers are only for information. The atoms then move, by 3.5 amu^½ Å in mass-weighted distance, and give 0.54 eV to phonons, so the emission peaks at 1.42 eV. Of that relaxation, 0.31 eV is the correction for the cell's size, mostly for the ions' polarisation beyond it. The motion and its forces are only those within the cell. By the forces that set off that motion, the phonons' mean energy is 40 meV, and so the Huang–Rhys factor is 13. That makes the band 0.35 eV wide at half its height in the cold, and 0.43 eV at 300 K. The two states' parabolas cross 0.94 eV up, which is the classical barrier to capture without light. Any error in HSE06's gap passes into these energies.", "These further numbers aren't settled. By r²SCAN+rVV10's own states, at +2, +1 and 0, (+1/0) lies 0.17 eV inside the conduction band.", "At a charge of +2 and +1 the vacancy has moved from the site that is named to a neighbouring one, which may be of another kind. Only the nearest neighbours are listed, so longer bonds may be left out.", "The remaining notes are on the crystal's structure and ground state.", "Learned potentials relaxed some other structures of this formula and put them higher, and DFT didn't calculate them, so one may still be lower."]}, "run_times": {"this_property": ["Our DFT code, r²SCAN single point (26 atoms, 20 k-points): 11 s on 4 vCPUs (Intel Xeon 6975P-C).", "Our DFT code, r²SCAN single point (26 atoms, 80 k-points): 13 s on 16 vCPUs (AMD EPYC).", "Our DFT code, r²SCAN single point with band energies (26 atoms, 20 k-points, bands at 40 k-points): 10 s on 16 vCPUs (AMD EPYC).", "Our DFT code, r²SCAN single point with band energies (26 atoms, 20 k-points, bands at 18 k-points): 19 s on 4 vCPUs (Intel Xeon 6975P-C).", "Our DFT code, HSE06 single point with band energies (26 atoms, 36 k-points, bands at 2 k-points): 2.8 min on 32 vCPUs (AMD EPYC).", "Our DFT code, r²SCAN single point with band energies (26 atoms, 60 k-points, bands at 4 k-points): 41 s on 4 vCPUs (Intel Xeon 6975P-C).", "Our DFT code, r²SCAN DFPT Γ-point phonons, permittivity and Born charges with their ground state (26 atoms, 30 k-points, further k-points of its own for the field's response): 7.0 min on 4 vCPUs (Intel Xeon 6975P-C).", "pydefect, finite-size charge corrections, 12 runs: 3 to 5 s each on 4 vCPUs (AMD EPYC), summing to 46 s.", "Its runs, timed or not, include those on the perfect crystal, and any on an element, but not those behind its hull of competing phases."]}}